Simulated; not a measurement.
{"step": "H in the O vacancy → the vacancy + H on a nearby anion, in a cell of charge +1", "site": "a vacancy of O", "place": "6.3 Å into the amorphous InGaZnO₄ from interface 2, amorphous InGaZnO₄ over amorphous SiO₂", "stack": "amorphous SiO₂ on amorphous InGaZnO₄", "series": ["the reactions of one O vacancy (at O192, a vacancy of O) in a stack of amorphous SiO₂ on amorphous InGaZnO₄, by the reagent", "the step H in the O vacancy → the vacancy + H on a nearby anion, in a cell of charge +1, at the O vacancy of amorphous InGaZnO₄ in a stack of amorphous SiO₂ on amorphous InGaZnO₄, by its depth at interface 2, amorphous InGaZnO₄ over amorphous SiO₂"], "model": "The clean cell has 245 atoms and is 11.0 × 11.0 Å in the plane. It repeats 14 Å of amorphous InGaZnO₄ and 12 Å of amorphous SiO₂, with no vacuum. The periodic stack has 14 Å of amorphous InGaZnO₄ and 12 Å of amorphous SiO₂, with two abrupt interfaces and no hydrogen. Both glasses were melted and quenched together, with walls to keep their cations from mixing, on the learned potential NEP89, and then annealed on the learned potential PET-MAD, while a restraint kept the layers from polarising along the normal. This one was chosen from 8 that r²SCAN relaxed, by their energies, gaps, built-in fields and odd coordinations. r²SCAN aged it by keeping whichever of 644 local disturbances lowered it, and relaxed its atoms and its period at a fixed area. The disorder of so small a cell leaves a built-in field of about 0.6 V/nm in the amorphous SiO₂, in r²SCAN. It is one model of many possible local structures.", "method": "Plane-wave PAW DFT in our DFT code, with waves that fade out about a cutoff of 510 eV and end at 561, the one k-point (¼, ¼, ¼) and 0.01 eV of Gaussian smearing. A model of springs sketched routes for this step, with its possible partners and the sides from which they meet. A learned potential followed those, and proposed 4 routes. The meta-GGA r²SCAN took a single point at each one's top, and relaxed the ends of the lowest 2, with all atoms free in a fixed lattice. It ran a climbing-image nudged elastic band of five inner images on 1 of them. The screened hybrid HSE06 then relaxed that route's ends and band again. The values in the double range-separated hybrid HISS are single points on HSE06's structures. A charge's periodic images are removed by this study's own solution of Komsa and Pasquarello's model for layered dielectrics. A band edge is the bulk's in the same functional, lined up by the potential in its layer. Every functional's start, top and end were solved with a search for lower electronic states. This is one step at one site of one model, and another mechanism can be lower. The energies have no vibrations, tunnelling or temperature.", "known_errors": "Against 10 measured activation energies of H₂'s reaction with dangling bonds and of the H's loss, with zero-point terms, HSE06 was 0.35 eV off on average (16% of their size). That missed our marks, but beat predicting no change between like cases. The others' mean misses were: HISS 0.36 eV (17%), r²SCAN 0.39 eV (18%). At the Si and Ge of a channel, its barriers counted from H₂ in the gas were on average 0.33 eV too low (21%), and its energies to free an H atom 0.48 eV too high (18%). Some of the measured barriers count from H₂ dissolved in the oxide, which could move that first error by 0.1 eV (6%) either way. Those are all in Si, SiGe, SiC or SiO₂, and no other material's, passivant's or step's energy was checked. In 162 cases drawn at random, a wider search from another seed found a top over 0.1 eV lower in r²SCAN for 11, by up to 1.05 eV (65% of its barrier). In 124 cases, VASP's r²SCAN barrier on the same structures differed by 0.01 eV on average (0.9%).", "notes": ["The two paths differ in whether Zn44–O89 and Zn50–O78 change, so some of the functionals' spread may come from that."], "conventions": "The reaction energy is the end's less the start's. Each is this route's own local minimum, with the reactants or the products side by side, and their lowest form can lie well under it. Atoms keep their numbers in the clean stack, but for added ones and the site's own H, which follow those, and z runs across the layers. Each near atom is given in one periodic image, so a bond may cross the cell's edge. An IAO charge is an atom's charge in our DFT code's intrinsic atomic orbitals. This thin cell's gap is wider than the bulk's, so it can hold a carrier on atoms that it would leave in a thick layer.", "bonds_in_HSE06": {"broken": ["Ga17–O114", "In33–O115", "In33–H246", "Zn44–O89", "Zn46–H246"], "formed": ["In33–Zn46", "O78–H246"]}, "barrier_eV": {"HSE06": 1.41, "HISS": 1.61, "r²SCAN": 1.39}, "reverse_barrier_eV": {"HSE06": 0.88, "HISS": 0.93, "r²SCAN": 0.72}, "reaction_energy_eV": {"HSE06": 0.54, "HISS": 0.68, "r²SCAN": 0.67}, "agreement_of_the_functionals": {"spread_of_the_barrier": "0.22 eV, or 16% of HSE06's barrier", "all_give_the_reaction_energy_one_sign": true}, "paths": {"HSE06": {"distance_along_it_angstrom": [0.0, 0.49, 1.07, 1.55, 2.11, 2.73, 3.27], "uncorrected_energy_eV": [0.0, 0.03, 0.21, 0.64, 1.44, 0.65, 0.58], "lengths_angstrom": {"Ga17–O114": [2.09, 2.2, 2.56, 2.66, 2.7, 2.75, 2.79], "In33–Zn46": [3.41, 3.42, 3.35, 3.17, 3.02, 2.85, 2.76], "In33–O115": [2.27, 2.28, 2.31, 2.37, 2.44, 2.58, 2.79], "In33–H246": [2.02, 2.01, 2.01, 2.06, 2.2, 2.43, 2.47], "Zn44–O89": [2.21, 2.25, 2.3, 2.33, 2.35, 2.4, 2.58], "Zn46–H246": [1.67, 1.68, 1.67, 1.68, 1.97, 2.48, 2.64], "Zn58–H246": [3.06, 3.01, 2.83, 2.62, 2.39, 2.28, 2.26], "O78–H246": [3.29, 3.17, 2.7, 2.16, 1.43, 0.99, 0.98]}}, "r²SCAN": {"distance_along_it_angstrom": [0.0, 0.46, 1.06, 1.6, 2.08, 2.63, 3.19], "uncorrected_energy_eV": [0.0, 0.03, 0.24, 0.78, 1.42, 0.8, 0.71], "lengths_angstrom": {"Ga17–O114": [2.07, 2.11, 2.47, 2.6, 2.64, 2.7, 2.75], "In33–Zn46": [3.41, 3.4, 3.34, 3.15, 3.03, 2.91, 2.76], "In33–O115": [2.27, 2.27, 2.29, 2.35, 2.39, 2.5, 2.73], "In33–H246": [2.02, 2.03, 2.04, 2.12, 2.24, 2.42, 2.46], "Zn46–H246": [1.66, 1.66, 1.64, 1.67, 1.93, 2.42, 2.62], "Zn50–O78": [2.29, 2.36, 2.7, 2.96, 3.21, 3.18, 3.02], "Zn58–H246": [3.07, 2.95, 2.81, 2.57, 2.38, 2.29, 2.26], "O78–H246": [3.3, 3.12, 2.67, 2.05, 1.42, 1.0, 0.98]}}}, "hydrogen's_vibrations_in_r²SCAN": {"moving_atoms_with_all_others_held": ["H246"], "harmonic_modes_per_cm": {"start": [623, 855, 1516], "top": ["1293i", 943, 1107], "end": [793, 1015, 3215]}, "zero_point_energy_to_add_eV": {"barrier": {"H": -0.058, "D": -0.041}, "reverse_barrier": {"H": -0.184, "D": -0.13}, "reaction_energy": {"H": 0.126, "D": 0.089}}}, "rates": {"about": "Estimates as (kT/h) exp(−barrier/kT), with any zero-point term above, and with no entropy or tunnelling. They are for atoms that already lie as at that end, so the supply of a reactant isn't in them. A barrier under 0.15 eV has none, nor has a path with no top between its ends, or an end that is held or that lies over a dip. The isotope ratio is from the harmonic partition functions of the modes above. An error of 0.1 eV is a factor of 18 at 125 °C, and of 6 at 400 °C.", "forward at 125 °C": {"log10_per_second": {"HSE06": -4.2, "HISS": -6.7, "r²SCAN": -3.9}, "spread_in_decades": 2.8, "rate_over_that_with_D_for_every_moving_H": 1.8}, "forward at 400 °C": {"log10_per_second": {"HSE06": 3.0, "HISS": 1.5, "r²SCAN": 3.2}, "spread_in_decades": 1.7, "rate_over_that_with_D_for_every_moving_H": 1.6}, "reverse at 125 °C": {"log10_per_second": {"HSE06": 4.1, "HISS": 3.5, "r²SCAN": 6.1}, "spread_in_decades": 2.6, "rate_over_that_with_D_for_every_moving_H": 5.0}, "reverse at 400 °C": {"log10_per_second": {"HSE06": 7.9, "HISS": 7.6, "r²SCAN": 9.1}, "spread_in_decades": 1.5, "rate_over_that_with_D_for_every_moving_H": 2.6}}, "electrons_in_HSE06": {"gap of amorphous InGaZnO₄, eV": 2.62, "start": {"iao_charges": {"H246": -0.41, "Zn46": 1.49, "Zn58": 1.51, "In33": 1.13, "In27": 1.16, "O78": -1.18}}, "top": {"iao_charges": {"H246": -0.01, "Zn46": 1.34, "Zn58": 1.52, "In33": 0.92, "In27": 1.14, "O78": -1.07}, "localised orbitals over the valence edge of amorphous InGaZnO₄": [{"eV": 1.32, "spin": "both", "filling": 1.0, "largest_shares": {"H246": 0.22, "O78": 0.19, "Zn46": 0.14, "In33": 0.07}}]}, "end": {"iao_charges": {"H246": 0.33, "Zn46": 1.33, "Zn58": 1.53, "In33": 0.61, "In27": 1.12, "O78": -0.96}, "localised orbitals over the valence edge of amorphous InGaZnO₄": [{"eV": 1.49, "spin": "both", "filling": 1.0, "largest_shares": {"Zn46": 0.21, "In33": 0.19, "H246": 0.08, "O232": 0.06}}]}}, "ends_in_HSE06": {"start": [{"atom": "H246", "bonds_angstrom": {"Zn46": 1.675, "In33": 2.018}, "bond_angles_degrees": [134.8]}, {"atom": "Zn46", "bonds_angstrom": {"H246": 1.675, "O242": 1.939, "O69": 2.019, "O227": 2.109}, "bond_angles_degrees": [89.8, 100.4, 101.4, 108.2, 112.3, 135.2]}, {"atom": "Zn58", "bonds_angstrom": {"O78": 1.947, "O221": 1.981, "O73": 2.038, "O83": 2.2}, "bond_angles_degrees": [94.8, 101.1, 109.9, 111.4, 113.5, 124.5]}, {"atom": "In33", "bonds_angstrom": {"H246": 2.018, "O218": 2.074, "O125": 2.076, "O232": 2.131, "O111": 2.184, "O115": 2.268}}, {"atom": "In27", "bonds_angstrom": {"O231": 2.153, "O232": 2.168, "O89": 2.174, "O121": 2.184, "O225": 2.236, "O221": 2.324}}, {"atom": "O78", "bonds_angstrom": {"Zn48": 1.899, "Zn58": 1.947, "In31": 2.138}, "bond_angles_degrees": [104.0, 106.3, 136.6]}], "end": [{"atom": "H246", "bonds_angstrom": {"O78": 0.978}}, {"atom": "Zn46", "bonds_angstrom": {"O242": 2.007, "O69": 2.107, "O227": 2.165, "In33": 2.758}, "bond_angles_degrees": [88.0, 91.7, 97.9, 99.3, 123.6, 138.0]}, {"atom": "Zn58", "bonds_angstrom": {"O221": 1.957, "O83": 2.023, "O78": 2.034, "O73": 2.044}, "bond_angles_degrees": [96.2, 97.9, 98.7, 110.1, 113.7, 139.7]}, {"atom": "In33", "bonds_angstrom": {"O218": 2.108, "O125": 2.118, "O232": 2.191, "O111": 2.287, "Zn46": 2.758}}, {"atom": "In27", "bonds_angstrom": {"O89": 2.163, "O231": 2.167, "O232": 2.172, "O121": 2.197, "O225": 2.224, "O221": 2.425}}, {"atom": "O78", "bonds_angstrom": {"H246": 0.978, "Zn48": 1.962, "Zn58": 2.034, "In31": 2.365}, "bond_angles_degrees": [90.4, 93.6, 98.3, 101.5, 114.5, 145.4]}]}, "near_atoms_in_HSE06_angstrom": {"start": {"H246": [-0.44, 0.63, -0.81], "O78": [0.52, -1.35, 1.65], "Zn46": [0.12, 2.18, -0.55], "In33": [-0.12, -0.79, -2.2], "Zn58": [-0.32, 0.31, 2.24], "O111": [1.89, -0.86, -1.35], "O221": [-2.04, 0.69, 1.33], "Zn48": [-0.87, -2.42, 0.92], "O125": [-0.68, -2.41, -1.02], "In31": [2.24, -1.89, 0.51], "O242": [2.05, 2.16, -0.72], "O73": [0.98, 1.86, 2.04], "In27": [-3.01, -0.31, -0.54], "O232": [-2.21, -0.55, -2.54], "O234": [3.07, -0.2, 1.59], "O69": [-1.22, 3.33, 0.43], "O218": [0.67, 0.56, -3.56], "O227": [-0.41, 3.12, -2.37], "Ga5": [-2.72, 2.43, 1.7], "O89": [-3.41, 1.71, -1.25], "O114": [1.9, -3.78, 1.43], "O70": [-0.38, -2.33, 4.03], "O115": [0.94, -2.21, -3.62], "Ga19": [0.08, 3.32, 2.77], "O83": [-0.84, 0.77, 4.33], "Zn44": [-2.91, 1.12, -3.32], "Zn50": [1.22, -2.95, 3.18], "Ga18": [-0.06, -0.8, 5.03], "Ga17": [2.19, -4.9, -0.31]}, "top, those over 0.1 Å from the start": {"H246": [0.0, 0.0, 0.0], "O78": [0.32, -0.9, 1.06], "Zn46": [0.04, 1.89, -0.55], "In33": [-0.14, -0.72, -2.07], "Zn58": [-0.42, 0.41, 2.32], "O111": [1.96, -0.95, -1.4], "O125": [-0.75, -2.43, -1.08], "O73": [0.97, 1.91, 2.13], "O227": [-0.42, 3.0, -2.37], "O114": [1.78, -3.56, 1.64], "O70": [-0.37, -2.1, 3.82], "Zn50": [1.29, -2.92, 3.41], "Ga18": [-0.04, -0.7, 5.02], "Ga17": [2.2, -5.05, -0.57]}, "end, those over 0.1 Å from the start": {"H246": [0.24, -0.41, 0.5], "O78": [0.33, -0.98, 1.28], "Zn46": [0.0, 1.97, -0.63], "In33": [-0.24, -0.45, -1.93], "Zn58": [-0.48, 0.47, 2.45], "O111": [1.9, -0.96, -1.33], "O125": [-0.76, -2.33, -1.09], "In31": [2.33, -1.98, 0.52], "O242": [2.01, 2.09, -0.64], "O73": [0.96, 1.9, 2.16], "In27": [-3.09, -0.27, -0.59], "O232": [-2.33, -0.5, -2.61], "O218": [0.58, 0.48, -3.63], "O89": [-3.5, 1.78, -1.15], "O114": [1.78, -3.54, 1.69], "O70": [-0.37, -2.1, 3.88], "Ga19": [0.07, 3.42, 2.8], "O83": [-0.88, 0.84, 4.4], "Zn44": [-2.95, 1.06, -3.57], "Zn50": [1.29, -2.9, 3.45], "Ga18": [-0.04, -0.7, 5.09], "Ga17": [2.2, -5.07, -0.61]}}, "run_times": ["r²SCAN relaxation in our DFT code (245 atoms): 102 s on 16 vCPUs (AMD EPYC).", "r²SCAN single point with a search for lower states in our DFT code, 4 runs (245 atoms): 126 to 225 s each on 16 vCPUs (AMD EPYC, Intel Xeon).", "sketches of the reaction's routes from a model of springs: 6 s on 2 vCPUs (AMD EPYC).", "searches for saddles and their ends with a learned potential, and not DFT (245 atoms): 69 s on one shared H100.", "r²SCAN single point in our DFT code, 4 runs (245 atoms): 61 to 79 s each on 16 vCPUs (AMD EPYC, Intel Xeon).", "r²SCAN relaxation of a reaction's end in our DFT code, 4 runs (245 atoms): 102 to 215 s each on 16 vCPUs (AMD EPYC, Intel Xeon).", "r²SCAN elastic band in our DFT code (245 atoms): 686 s on 16 vCPUs (AMD EPYC).", "HSE06 relaxation in our DFT code (245 atoms): 22 s on one H200.", "HSE06 single point with a search for lower states in our DFT code, 4 runs (245 atoms): 39 to 45 s each on one H200.", "HSE06 relaxation of a reaction's end in our DFT code, 2 runs (245 atoms): 20 to 21 s each on one H200.", "HSE06 elastic band in our DFT code (245 atoms): 80 s on one H200.", "HISS single point with a search for lower states in our DFT code, 4 runs (245 atoms): 53 to 64 s each on one H200.", "r²SCAN displacements of hydrogen in our DFT code, 3 runs (245 atoms): 197 to 234 s each on 16 vCPUs (AMD EPYC)."]}